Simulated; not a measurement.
{"formula": "Zr4GaN2", "space_group": "Cmcm", "property": "core-level shift in X-ray photoemission", "of": {"line": "N 1s", "reference": "TiN, in space group 225"}, "method": {"name": "r²SCAN without spin–orbit coupling, with a core electron lifted to the Fermi level on one atom in a supercell of 70 atoms, and the valence electrons relaxed (ΔSCF). Our own script subtracts the reference crystal's result", "program": "VASP 6.6.1", "known_error": "In our tests on 43 lines of metals it missed the measured shifts by 0.3 eV on average, and Pd's and Pt's in intermetallics were about 0.6 too high."}, "notes": ["A positive shift is a higher binding energy than the reference's. The initial-state part is from the level's depth in the ground state, and the screening part is positive where the hole is screened less well than in the reference. Satellites, vibrations and surfaces are left out.", "The level's depth is from the crystal's own cell, and the screening part from two runs of the supercell with the same settings, with the hole and without. There the hole's atom is a species of its own, and the others may have softer PAW files.", "The reference was calculated at its measured structure."], "structure": {"cell": {"a": 3.389, "b": 11.165, "c": 11.583}, "sites": [["Zr", "4a", 0, 0, 0], ["Zr", "4c", 0, 0.4218, 0.25], ["Zr", "8f", 0, 0.2618, 0.6054], ["Ga", "4c", 0, 0.11, 0.25], ["N", "8f", 0, 0.3671, 0.062]], "relaxed_in": "r²SCAN", "starting_structure": "a calculated one from the Alexandria database"}, "values": {"binding_energy_from_the_fermi_level_eV": 397.12, "binding_energy_shift_eV": -0.05, "initial_state_part_eV": -0.04, "screening_part_eV": -0.01, "counted_from": "the Fermi level", "reference_counted_from": "the Fermi level"}, "ground_state": {"method": "r²SCAN", "program": "our DFT code", "energy_above_hull_meV_per_atom": 35, "magnetic_order": "none"}, "run_times": {"this_property": ["VASP, r²SCAN ground state with its core levels, 2 runs: 46 s (2 atoms, 22×22×22 k-mesh) and 3.9 min (14 atoms, 450 k-points) on 16 vCPUs.", "VASP, r²SCAN ΔSCF core-level binding energy from a ground state and a core-hole run, 2 runs: 6.1 min (54 atoms, 4×4×4 k-mesh) and 26 min (70 atoms, 3×3×3 k-mesh) on 16 vCPUs (AMD EPYC).", "Together these used 9.7 vCPU-hours.", "Its runs, timed or not, include those on its reference."]}}